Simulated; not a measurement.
{"formula": "HfZrTiAg", "space_group": "P4mm", "property": "Bader charges", "method": {"name": "r²SCAN, with Bader's analysis of the density", "program": "our DFT code", "known_error": "In our tests on over 100 crystals, our DFT code's and VASP's mean charges of an element differed by 0.01 e in the median, and by about 0.3 e at most, in perchlorates, where our DFT code's match a calculation with all the electrons."}, "notes": ["A Bader charge is not an oxidation state: in a salt it's usually smaller, and in an alloy it also counts how the atoms share the space.", "Our own script averages the atoms' charges, and gives any maximum of the density on a bond between two like atoms of a non-metal or metalloid to those atoms.", "Electrons between the atoms, as in an electride, count as an atom's unless the density has a maximum there.", "The values leave out spin–orbit coupling."], "structure": {"cell": {"a": 3.094, "c": 8.274}, "sites": [["Hf", "1a", 0, 0, 0], ["Zr", "1a", 0, 0, 0.4926], ["Ti", "1b", 0.5, 0.5, 0.2397], ["Ag", "1b", 0.5, 0.5, 0.752]], "relaxed_in": "r²SCAN", "starting_structure": "a calculated one from the Alexandria database"}, "values": {"mean_charges_e": {"Hf": 0.16, "Zr": 0.34, "Ti": 0.54, "Ag": -1.04}, "mean_basin_volumes_Å3": {"Hf": 21.0, "Zr": 20.6, "Ti": 14.9, "Ag": 22.8}}, "ground_state": {"method": "r²SCAN", "program": "our DFT code", "energy_above_hull_meV_per_atom": 40, "magnetic_order": "none"}, "run_times": {"this_property": ["Our DFT code, r²SCAN single point with Bader charges (4 atoms, 2,700 k-points): 44 s on 4 vCPUs (AMD EPYC)."]}}